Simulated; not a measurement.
{"formula": "Yb2MgSi2", "space_group": "P4/mbm", "property": "magnetic moments under pressure", "method": {"name": "r²SCAN, from cells of slightly less and more volume with the shape and atoms relaxed, at 0 K", "program": "dft", "known_error": "In our tests of r²SCAN on three strongly magnetic metals, the net moment's fall with pressure was within 12% of the measured one in two of them, but three times too small in YFe₂, and in 29 crystals whose d ln m/d ln V was 1 or more, another meta-GGA found no magnetic order in half, and typically differed by a factor of two in the rest."}, "notes": ["The values leave out spin–orbit coupling.", "The remaining notes are on the crystal's structure and ground state.", "r²SCAN binds trivalent Yb too weakly, by about 0.6 eV for each Yb atom beyond its usual error, and divalent YbCl₂ by 0.4, in our tests against measurement. It also puts Yb's filled 4f levels too high, which narrows the gap of a compound of divalent Yb or closes it."], "caution": "The crystal's structure or ground state is in some doubt; see the notes after the results.", "values": {"log_moment_slope_with_log_volume": -1.51, "hydrostatic_bulk_modulus_GPa": 62.3}, "structure": {"cell": {"a": 7.148, "c": 4.251}, "sites": [["Yb", "4g", 0.1761, 0.6761, 0], ["Mg", "2b", 0, 0, 0.5], ["Si", "4h", 0.383, 0.883, 0.5]], "relaxed_in": "r²SCAN", "starting_structure": "a calculated one from the Materials Project"}, "ground_state": {"method": "r²SCAN", "program": "dft", "energy_above_hull_meV_per_atom": 17, "magnetic_order": "antiferromagnetic"}, "notes_on_the_results": {"notes": ["With 2% less and more volume (steps of 0.02 in ln V), and the shape and atoms relaxed, in the same magnetic order, the pressure changes by +1.30 and −1.19 GPa, which is a bulk modulus of 62.3 GPa. Each 1% of volume changes a by 0.34% and c by 0.32%.", "The integral of the spin density's size, which is 0.15 μB per atom, changes by +2.97% when squeezed and by −3.08% when stretched, so d ln m/d ln V is −1.51.", "The remaining notes are on the crystal's structure and ground state.", "DFT often gives a metal weak moments that the real one lacks, so this one's may not be real.", "Spin–orbit coupling takes the ground state's density of states at the Fermi level from 1.47 to 2.13 per eV per atom. So large a change may come from a sharp peak, and is then unreliable.", "Spin–orbit coupling takes the ground state's largest spin moment from 0.32 to 0.21 μB."]}, "run_times": {"this_property": ["r²SCAN relaxation in a fixed cell, 8 runs (10 atoms, 400 k-points, spin-polarised): from 2.4 min (1 step) to 6.2 min (4 steps) on 16 vCPUs (AMD EPYC), summing to 31 min."]}}